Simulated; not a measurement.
{"formula": "WSe2", "space_group": "P6_3/mmc", "property": "the optical frequencies, with the atoms that move in each", "method": {"name": "lattice dynamics at Γ, starting from the crystal as relaxed in revTPSS", "program": "VASP 6.6.1", "run_in": "revTPSS", "as_run": ["VASP calculated the vibrations at Γ from displacements in revTPSS, for the relaxed crystal."], "in_general": "The harmonic frequencies at the zone centre of the primitive cell are calculated in the ground state's own method and magnetic order, for a metal or an insulator. They leave out the longitudinal shift, anharmonicity and the rest of the zone, so they can't show that a crystal is stable. Against 15 or more crystals' measurements, r²SCAN's and HSE06's highest frequency was typically 2 or 3% off, more if soft. Our DFT code gives the force constants, or VASP the forces on displaced atoms, from which our own scripts take them. The scripts impose the crystal's symmetry and the acoustic sum rule, and find the modes."}, "notes": ["VASP calculated the vibrations at Γ from displacements in revTPSS, for the relaxed crystal."], "caution": "Some of these results are doubtful; see the notes after them.", "structure": {"cell": {"a": 3.271, "c": 13.586}, "sites": [["W", "2c", "1/3", "2/3", 0.25], ["Se", "4f", "1/3", "2/3", 0.6262]], "relaxed_in": "revTPSS", "starting_structure": "a measured one from the Crystallography Open Database"}, "values": {"lowest_optical_vibration_at_Γ_in_cm⁻¹": 17, "highest_vibration_at_Γ_without_the_longitudinal_shift_in_cm⁻¹": 309}, "notes_on_the_results": {"notes": ["Optical vibrations at Γ in cm⁻¹, each with the element that has the largest share of its kinetic energy: 17 (×2, 54% W), 18 (54% W), 173 (×2, 100% Se), 174 (×2, 100% Se), 246 (×2, 54% Se), 246 (×2, 54% Se), 247 (100% Se), 247 (100% Se), 308 (54% Se), 309 (54% Se). In a polar crystal these are the transverse frequencies.", "The lowest frequency is too near zero to tell whether the crystal would distort, since for such a vibration a real one under 20 cm⁻¹ can't be told from an imaginary one.", "Each element's frequency in cm⁻¹, if one of its atoms moved in every primitive cell, all in step, with the other atoms held, as a root mean square over sites and directions: W 183 and Se 199. That leaves out the forces between an atom and its own copies, the nearest 3.3 Å away, so an atom that moved alone could be far faster. The root mean square of all the frequencies at Γ, with the three acoustic ones as zero, is 194 cm⁻¹."], "on_the_method": {"caveats": ["The lowest frequency is too near zero to tell whether the crystal would distort, since for such a vibration a real one under 20 cm⁻¹ can't be told from an imaginary one."]}}, "run_times": {"this_calculation": ["VASP, revTPSS forces in one displaced cell for Γ phonons, 4 runs (6 atoms, 128 k-points): 43 to 93 s each on 16 vCPUs, summing to 5.0 min."]}}